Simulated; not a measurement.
{"material": "amorphous SiO₂/largely crystalline HfO₂ with an oxide layer of 75% Ta and 25% Pr", "family": "dipole layers between amorphous silica and largely crystalline hafnia", "design": {"dopant": "Pr", "codopant": "Ta", "share": 75}, "added_cations_1e14_per_cm2": {"Pr": 1.81, "Ta": 5.44}, "method": "Learned potentials made this structure. NEP89 quenched the two films, and PET-MAD relaxed them, and then, with every mass set to 25 u, melted the middle of the stack at 5000 K, held it at 3200 K for 4.5 ps, cooled it to 1400 K in 9 ps and then to 100 K, and relaxed it. r²SCAN in our DFT code at 500 eV (PAW, Γ point, dipole correction) then relaxed it for up to 12 steps, towards 0.12 eV/Å. Atoms tagged 0 stayed where the potentials put them, and those tagged 2 moved as one body. The undoped stacks' and crystalline oxides' values were calculated beforehand in our DFT code, with the same PAW files. A threshold shift is the vacuum step of a blank, which is the same stack with a layer of HfO₂, less this stack's. The learned potential is poor for open 4f shells, so it melted La in place of Pr, and only the DFT relaxation tells the two apart. There Pr is trivalent, with its 4f electrons held in the core, so their levels are left out of the gap.", "check_against_measurements": "This method missed its check: for six elements, differences between mean shifts were 0.32 V off, where 0.25 was allowed and predicting no change gives 0.44. That supports a large change's direction, and not its size. The other quantities are unchecked. No measured shift was compared for Pr.", "limits": "There is no silicon channel, gate metal or fixed charge, and the layer was put at the interface by hand. The potentials have no explicit long-range electrostatics. PET-MAD's energies favour large dipoles more than r²SCAN's do, so it probably exaggerates differences between layers. The slab's free faces can set its gap. The melt's height is fixed by an assumed volume for each oxide, which the added thickness mostly repeats.", "note": "This is one small glass. Its step scatters from glass to glass by 0.6 to 1.2 V, depending on the layer, so only the mean of many is a prediction. A state's shares are as our DFT code divides it among the atoms, and another division would give other shares.", "caution": "Some of these results are doubtful; see the notes after them.", "zero_of_the_shifts": "The blank only adds HfO₂ to HfO₂, which should shift nothing, yet its vacuum step lies 0.26 ± 0.05 V from that of the stack with no layer, for an unknown cause. So the zero of these shifts is unsure by about that much, and those from the blank were mostly more negative than the measured ones. This layer's mean shift is negative from the blank and positive from the stack with no layer, so the calculation doesn't show which way it moves a threshold.", "threshold_shift_of_all_cells_V": {"mean": -0.26, "standard_error": 0.074, "cells": 127, "mean_from_the_stack_with_no_layer": 0.009}, "r2SCAN": {"vacuum_step_hafnia_less_silica_eV": -1.256, "slab_gap_eV": 4.226, "highest_filled_state_shares": {"O": 0.95, "Si": 0.0, "Hf": 0.05, "Pr": 0.0, "Ta": 0.0}, "lowest_empty_state_shares": {"O": 0.36, "Si": 0.01, "Hf": 0.06, "Pr": 0.01, "Ta": 0.57}, "threshold_shift_V": -0.205, "largest_force_left_eV_per_angstrom": 0.096, "dopants": {"Pr": {"effective_coordination_number": 5.33, "oxygen_bond_angstrom": 2.42, "share_of_its_oxygens_on_Si": 0.31, "share_of_its_oxygens_on_Hf": 0.54}, "Ta": {"effective_coordination_number": 5.0, "oxygen_bond_angstrom": 1.931, "share_of_its_oxygens_on_Si": 0.27, "share_of_its_oxygens_on_Hf": 0.46}}, "Si_O_Si_bridges": 42, "oxygens_on_one_Si": 12, "O_O_bonds": 0}, "structure_from_the_learned_potentials": {"cell_angstrom": [10.5, 10.5, 30.0], "elements": "O Si O O O O O O O O O O O Si Si Si O O Si Si O O O O Si Si O Si Si O Si O Si O O O O Si O Si Si O O O Si O O O O O Si O O O O O O O Si O Si O Si O O Si Si Si Si O O O Hf O O Hf Hf O O O O O O O O O O O O Hf O O O Hf O Hf O O O O O O Hf O Hf O O Hf Hf Hf O O Hf O O O Hf Hf O O O O Hf O Hf Hf O Hf O Hf O Hf O O Hf Hf O O O Hf O O O Hf O O Pr Ta O O O O Ta Pr O O O O O Ta O O Ta O O O O O Ta Ta", "tags": "01100111000100001100110111110001100100111000001010010110000111100011001111121122222111212221111211212221112211212222112211212122112221122211121211111111111111111111111111", "positions_angstrom": [[9.02, 7.674, 6.294], [5.677, 0.062, 17.388], [3.35, 5.975, 11.098], [6.569, 7.898, 8.904], [5.704, 0.952, 7.946], [7.475, 7.853, 16.773], [5.638, 5.85, 15.372], [2.641, 1.849, 9.687], [7.184, 9.766, 6.356], [5.627, 4.313, 5.728], [6.888, 3.154, 7.613], [3.253, 3.431, 11.605], [9.786, 10.264, 6.254], [10.114, 6.482, 6.632], [3.222, 9.884, 6.574], [6.782, 3.162, 5.984], [7.33, 1.497, 14.801], [1.86, 9.801, 10.347], [4.653, 4.762, 6.994], [9.652, 3.538, 6.268], [6.011, 6.201, 10.744], [1.078, 7.187, 10.757], [3.261, 10.345, 8.126], [8.575, 2.014, 10.809], [6.27, 5.232, 13.962], [2.119, 6.16, 10.006], [2.61, 8.385, 12.462], [1.422, 8.64, 11.405], [9.175, 4.836, 8.89], [6.327, 1.685, 5.494], [5.993, 0.391, 6.422], [5.206, 8.293, 11.9], [4.085, 8.743, 12.977], [0.166, 2.249, 6.127], [3.303, 5.57, 6.569], [2.763, 4.968, 13.636], [5.41, 5.811, 7.96], [2.508, 6.942, 6.986], [4.185, 10.326, 13.205], [7.062, 1.425, 10.744], [7.609, 8.971, 9.594], [2.224, 7.022, 8.579], [3.272, 8.268, 6.494], [9.987, 6.098, 8.224], [8.67, 9.215, 6.784], [1.891, 0.118, 5.953], [7.786, 8.168, 11.061], [4.352, 3.371, 7.83], [6.036, 2.456, 9.972], [10.084, 5.055, 5.822], [0.534, 0.724, 6.656], [9.614, 4.399, 10.379], [1.067, 7.062, 6.275], [7.118, 10.448, 10.066], [1.525, 10.03, 14.724], [8.748, 9.251, 8.406], [8.274, 3.358, 5.413], [9.363, 3.619, 7.852], [5.638, 2.512, 8.419], [6.421, 1.393, 12.221], [6.519, 7.373, 11.754], [5.199, 4.761, 12.854], [9.676, 3.099, 11.346], [4.597, 10.316, 5.854], [0.81, 0.624, 8.286], [6.348, 6.304, 9.159], [2.089, 3.133, 10.518], [3.635, 4.871, 12.314], [2.168, 0.381, 9.176], [7.698, 5.417, 9.154], [6.844, 1.133, 17.536], [1.781, 4.56, 9.714], [6.352, 8.134, 15.08], [2.809, 6.202, 16.667], [8.187, 6.432, 19.922], [1.947, 0.9, 24.155], [2.064, 10.202, 20.314], [0.847, 7.786, 16.494], [3.696, 7.298, 24.586], [3.696, 10.105, 24.527], [7.195, 10.107, 24.535], [7.198, 2.049, 24.585], [3.696, 4.856, 24.532], [7.093, 0.954, 20.569], [9.208, 1.1, 19.218], [3.628, 3.78, 20.935], [8.936, 4.903, 22.579], [5.819, 9.514, 18.672], [8.945, 7.624, 22.771], [8.945, 0.902, 24.157], [5.445, 10.151, 22.573], [5.398, 6.825, 20.216], [0.216, 3.953, 20.948], [5.468, 10.3, 20.559], [1.167, 4.607, 18.468], [1.946, 6.15, 24.159], [0.692, 4.63, 15.596], [9.237, 8.746, 15.067], [8.935, 10.151, 22.573], [8.69, 8.794, 18.74], [7.194, 4.858, 24.54], [5.445, 4.902, 22.578], [5.447, 0.901, 24.159], [3.978, 3.713, 16.9], [5.347, 4.716, 20.236], [1.535, 1.377, 19.302], [3.696, 2.046, 24.585], [0.197, 3.487, 23.059], [0.049, 1.53, 17.708], [1.952, 4.821, 20.349], [1.944, 4.898, 22.577], [9.642, 6.472, 17.471], [3.698, 8.736, 23.056], [1.947, 2.372, 22.767], [5.446, 7.623, 22.774], [1.944, 10.147, 22.572], [3.597, 7.463, 19.447], [8.93, 4.723, 20.342], [0.194, 10.106, 24.525], [0.197, 7.298, 24.585], [3.766, 8.93, 20.938], [0.212, 9.415, 20.83], [0.197, 8.735, 23.055], [3.85, 0.904, 20.129], [7.196, 3.492, 23.062], [8.824, 10.017, 20.374], [7.198, 7.3, 24.587], [3.697, 3.487, 23.059], [10.357, 10.163, 17.124], [7.334, 2.301, 19.076], [0.198, 2.047, 24.584], [8.945, 6.152, 24.162], [5.449, 2.374, 22.773], [7.185, 3.778, 20.846], [6.887, 7.468, 18.871], [5.447, 6.151, 24.163], [8.946, 2.375, 22.771], [0.195, 4.856, 24.53], [1.953, 6.736, 20.278], [3.384, 2.17, 18.416], [4.162, 0.67, 17.451], [1.946, 7.621, 22.769], [1.878, 2.063, 16.958], [7.196, 8.741, 23.059], [3.718, 5.33, 19.002], [6.788, 9.479, 13.786], [2.575, 3.082, 14.915], [9.505, 8.348, 16.998], [4.648, 2.034, 14.555], [2.483, 9.048, 18.708], [4.361, 8.024, 14.425], [5.563, 9.834, 15.95], [4.622, 5.483, 17.096], [2.874, 8.884, 16.328], [9.772, 1.085, 13.898], [0.719, 2.587, 11.207], [0.147, 9.174, 12.281], [9.548, 2.532, 16.2], [9.414, 3.421, 12.898], [5.766, 0.752, 13.857], [7.12, 8.88, 20.879], [4.724, 7.463, 17.638], [8.687, 2.683, 14.567], [7.417, 4.211, 14.409], [8.763, 3.622, 18.732], [5.361, 2.944, 19.093], [6.854, 6.707, 13.283], [6.195, 5.415, 18.241], [10.373, 9.862, 14.03], [0.902, 5.75, 16.964]]}, "structure_after_r2SCAN": {"cell_angstrom": [10.5, 10.5, 30.0], "elements": "O Si O O O O O O O O O O O Si Si Si O O Si Si O O O O Si Si O Si Si O Si O Si O O O O Si O Si Si O O O Si O O O O O Si O O O O O O O Si O Si O Si O O Si Si Si Si O O O Hf O O Hf Hf O O O O O O O O O O O O Hf O O O Hf O Hf O O O O O O Hf O Hf O O Hf Hf Hf O O Hf O O O Hf Hf O O O O Hf O Hf Hf O Hf O Hf O Hf O O Hf Hf O O O Hf O O O Hf O O Pr Ta O O O O Ta Pr O O O O O Ta O O Ta O O O O O Ta Ta", "tags": "01100111000100001100110111110001100100111000001010010110000111100011001111121122222111212221111211212221112211212222112211212122112221122211121211111111111111111111111111", "positions_angstrom": [[9.02, 7.674, 6.294], [5.433, 0.561, 17.176], [3.344, 6.034, 10.992], [6.569, 7.898, 8.904], [5.704, 0.952, 7.946], [7.391, 8.163, 16.652], [5.517, 6.128, 15.266], [2.624, 1.841, 9.75], [7.184, 9.766, 6.356], [5.627, 4.313, 5.728], [6.888, 3.154, 7.613], [3.137, 3.523, 11.695], [9.786, 10.264, 6.254], [10.114, 6.482, 6.632], [3.222, 9.884, 6.574], [6.782, 3.162, 5.984], [7.082, 1.71, 14.76], [1.83, 9.764, 10.287], [4.653, 4.762, 6.994], [9.652, 3.538, 6.268], [6.002, 6.248, 10.738], [0.998, 7.155, 10.716], [3.261, 10.345, 8.126], [8.553, 2.091, 10.756], [6.163, 5.451, 13.901], [2.068, 6.157, 9.971], [2.45, 8.442, 12.436], [1.3, 8.634, 11.33], [9.175, 4.836, 8.89], [6.327, 1.685, 5.494], [5.993, 0.391, 6.422], [5.043, 8.322, 11.821], [3.934, 8.883, 12.859], [0.166, 2.249, 6.127], [3.303, 5.57, 6.569], [2.681, 5.286, 13.551], [5.41, 5.811, 7.96], [2.508, 6.942, 6.986], [4.048, 10.477, 12.964], [7.05, 1.473, 10.727], [7.58, 9.013, 9.577], [2.224, 7.022, 8.579], [3.272, 8.268, 6.494], [9.987, 6.098, 8.224], [8.67, 9.215, 6.784], [1.891, 0.118, 5.953], [7.708, 8.274, 11.071], [4.352, 3.371, 7.83], [6.002, 2.49, 9.97], [10.084, 5.055, 5.822], [0.534, 0.724, 6.656], [9.662, 4.452, 10.358], [1.067, 7.062, 6.275], [7.113, 10.51, 10.018], [1.244, 10.485, 14.466], [8.748, 9.251, 8.406], [8.274, 3.358, 5.413], [9.363, 3.619, 7.852], [5.638, 2.512, 8.419], [6.429, 1.465, 12.201], [6.418, 7.486, 11.717], [5.115, 4.891, 12.82], [9.645, 3.16, 11.319], [4.597, 10.316, 5.854], [0.81, 0.624, 8.286], [6.348, 6.304, 9.159], [2.052, 3.143, 10.546], [3.568, 5.022, 12.272], [2.168, 0.381, 9.176], [7.698, 5.417, 9.154], [6.61, 1.615, 17.348], [1.766, 4.544, 9.692], [6.081, 8.375, 15.092], [2.661, 6.792, 16.655], [7.916, 6.981, 19.803], [1.74, 1.48, 23.905], [1.861, 10.684, 20.062], [0.638, 8.11, 16.133], [3.489, 7.879, 24.337], [3.489, 10.686, 24.277], [6.988, 10.688, 24.285], [6.991, 2.629, 24.336], [3.49, 5.437, 24.282], [6.875, 1.505, 20.31], [8.996, 1.633, 18.961], [3.438, 4.321, 20.71], [8.729, 5.483, 22.329], [5.554, 10.01, 18.458], [8.738, 8.205, 22.521], [8.738, 1.483, 23.907], [5.238, 10.731, 22.324], [5.161, 7.372, 20.0], [0.014, 4.543, 20.692], [5.251, 10.868, 20.319], [1.183, 4.899, 18.24], [1.74, 6.731, 23.91], [0.593, 5.034, 15.456], [9.068, 9.095, 14.944], [8.728, 10.732, 22.323], [8.467, 9.304, 18.546], [6.987, 5.439, 24.291], [5.238, 5.483, 22.328], [5.24, 1.482, 23.909], [3.707, 4.181, 16.623], [5.179, 5.264, 20.046], [1.316, 1.851, 19.096], [3.489, 2.627, 24.335], [-0.01, 4.068, 22.809], [-0.084, 1.861, 17.5], [1.78, 5.36, 20.128], [1.737, 5.479, 22.327], [9.65, 6.916, 17.582], [3.491, 9.317, 22.806], [1.74, 2.952, 22.518], [5.24, 8.204, 22.524], [1.737, 10.728, 22.322], [3.42, 7.997, 19.126], [8.724, 5.276, 20.061], [-0.013, 10.687, 24.275], [-0.01, 7.879, 24.335], [3.553, 9.456, 20.67], [0.002, 9.955, 20.582], [-0.01, 9.316, 22.805], [3.625, 1.445, 19.906], [6.989, 4.072, 22.812], [8.607, 10.569, 20.131], [6.991, 7.881, 24.338], [3.49, 4.068, 22.809], [10.291, 10.462, 17.041], [7.111, 2.856, 18.818], [-0.009, 2.628, 24.334], [8.738, 6.733, 23.912], [5.242, 2.955, 22.523], [7.0, 4.304, 20.606], [6.686, 8.017, 18.704], [5.24, 6.732, 23.913], [8.74, 2.956, 22.521], [-0.012, 5.437, 24.28], [1.766, 7.278, 19.937], [3.156, 2.695, 18.202], [3.948, 1.198, 17.223], [1.739, 8.202, 22.52], [1.695, 2.424, 16.722], [6.989, 9.322, 22.809], [3.576, 5.844, 18.801], [6.557, 9.592, 13.706], [2.372, 3.337, 14.697], [9.368, 8.704, 16.864], [4.387, 2.176, 14.376], [2.324, 9.577, 18.41], [4.134, 8.295, 14.376], [5.359, 10.246, 15.771], [4.447, 5.897, 16.962], [2.597, 9.346, 16.051], [9.344, 1.208, 13.53], [0.679, 2.604, 11.245], [-0.025, 9.206, 12.089], [9.449, 2.764, 15.931], [9.33, 3.632, 12.82], [5.574, 0.896, 13.793], [6.897, 9.447, 20.644], [4.696, 7.934, 17.307], [8.466, 2.842, 14.385], [7.295, 4.422, 14.35], [8.513, 4.197, 18.453], [5.134, 3.48, 18.855], [6.753, 6.884, 13.243], [6.017, 5.879, 18.093], [10.133, 10.078, 13.751], [0.809, 6.146, 16.814]]}, "notes_on_the_results": {"known_limit": "Where our DFT code holds a lanthanide's 4f shell in the core, it uses pslibrary's PAW files with an added f projector. That projector was set by agreement with VASP, so a repeat in VASP isn't wholly independent. "}, "run_times": ["melt and quench of 2 cells with the learned potential PET-MAD, 64 runs (170 atoms): 3,091 to 5,997 s each on 4 vCPUs (AMD EPYC, Intel Xeon).", "r²SCAN relaxation in our DFT code, 128 runs (170 atoms): 136 to 836 s each on 16 vCPUs (AMD EPYC, Intel Xeon).", "HSE06 single point in our DFT code, 4 runs (170 atoms): 491 to 578 s each on 16 vCPUs (AMD EPYC)."]}